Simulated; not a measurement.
{"formula": "Na3NpV2Se6", "space_group": "C2/m", "property": "plasma frequency and Fermi velocity", "method": {"name": "r²SCAN", "program": "The DFT code and BoltzTraP2 26.3.1", "known_error": "In our tests on 28 metals, its plasma frequencies missed the measured ones by 13% in the median and were mostly too high, most of all in the magnets Fe and FeSn, at 1.7 and 2.6 times the measured."}, "notes": ["BoltzTraP2 interpolated the bands from 597 irreducible k-points. The sums over the Fermi surface are at 300 K, without spin–orbit coupling. The plasma frequency is Drude's, unscreened. All electrons are taken to have one mean free path λ, which isn't calculated. Correlations that make electrons heavier are left out.", "In reality an actinide's 5f bands are much changed by spin–orbit coupling and by correlation, which are left out, so these figures are only a rough guide wherever those bands reach the Fermi level.", "These are the figures of the magnetic order that is given, and can change much with that order.", "The remaining notes are on the crystal's structure and ground state.", "A partly filled 5f shell has several states in r²SCAN, and a calculation can end in one that is up to 0.1 eV per atom above the lowest, with another gap and another ranking of the magnetic orders.", "The ground state's moments on neptunium are the spins alone, without the orbital moments that spin–orbit coupling brings. The real moments on neptunium, and their order, may be quite different, or they may vanish.", "Without a U, r²SCAN can turn an insulating sulfide or selenide with moments into a metal, as r²SCAN did GaV₄S₈ in our tests, though most such metals had no gap in HSE06 either.", "r²SCAN can give a metal moments that are too large, or that the real one lacks, and can choose the wrong order."], "caution": "The crystal's structure or ground state is in some doubt; see the notes after the results.", "values": {"plasma_frequency_eV": 0.45, "rms_fermi_velocity_1e5_m_per_s": 0.49, "resistivity_times_mean_free_path_1e-16_ohm_m2": 128, "lowest_plasma_frequency_eV": 0.36, "highest_plasma_frequency_eV": 0.58, "resistivity_times_mean_free_path_along_best_axis_1e-16_ohm_m2": 89.2, "resistivity_times_mean_free_path_along_worst_axis_1e-16_ohm_m2": 192, "spin_polarisation_of_current_percent": 100}, "structure": {"cell": {"a": 6.774, "b": 11.74, "c": 7.241, "beta": 108.33}, "sites": [["Na", "2a", 0, 0, 0], ["Na", "4g", 0, 0.3378, 0], ["Np", "2d", 0, 0.5, 0.5], ["V", "4h", 0, 0.1675, 0.5], ["Se", "4i", 0.2178, 0, 0.7152], ["Se", "8j", 0.2505, 0.1769, 0.2838]], "relaxed_in": "r²SCAN", "starting_structure": "a calculated one from the Alexandria database"}, "ground_state": {"method": "r²SCAN", "program": "dft", "energy_above_hull_meV_per_atom": 0, "magnetic_order": "ferromagnetic", "kind_of_order_is_decided_in_this_method": false}, "notes_on_the_results": {"notes": ["The plasma frequency is 0.58 eV at 3° from c, 0.40 along b and 0.36 at 3° from the normal to the bc plane, with a root mean square of 0.45.", "The resistivity times λ is 89.2 × 10⁻¹⁶ Ω m² along c, 142 along b and 192 normal to the bc plane, with a harmonic mean of 128.", "The mean plasma frequency is 0.45 eV for the majority spin and 0.00 eV for the minority spin, which add in squares. In these sums the two spins have 0.76 and 0.00 states per eV and atom. With one relaxation time, the current's spin polarisation is 100%, in favour of the majority spin.", "The remaining notes are on the crystal's structure and ground state.", "The magnetic order is undecided, since the lowest states are too close to rank with confidence.", "The ground state's Fermi level lies about 0.1 eV below a gap of about 0.6 eV, with 1 hole between them for every 12 atoms. r²SCAN puts the filled 5f levels of neptunium too high and the empty ones too low, which can close a gap, and then makes its magnetic order unreliable."]}, "run_times": {"this_property": ["r²SCAN single point with band energies, 5 runs (12 atoms, 360 k-points, spin-polarised): from 99 s (bands at 88 k-points) to 2.9 min (bands at 251 k-points) on 16 vCPUs, summing to 11 min.", "BoltzTraP2, band interpolation and Boltzmann transport, 3 runs (12 atoms, 5 bands): from 3 s (251 irreducible k-points) to 4 s (88 irreducible k-points) on 4 vCPUs, summing to 10 s.", "Together these used 3.0 vCPU-hours."]}}